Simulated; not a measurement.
{"formula": "Na2AgRhF8", "space_group": "Cmmm", "property": "relaxed structure and formation energy", "method": {"name": "r²SCAN", "program": "dft", "known_error": "On oxides and halides in our tests, it missed measured formation enthalpies by 0.07 eV per atom and volumes by 1% on average. Its competing phases and elements may have used any of our builds. Put on one zero, their energies agreed within 0.13 meV per atom in nine of ten, but about one magnetic run in fifty ended in another state."}, "notes": ["A learned potential took the relaxation's first steps, and DFT finished it. No distortion of lower symmetry was looked for, except any that an order of spins or orbitals brings, so the crystal may be unstable against one.", "The hull is built from a list of measured and predicted phases of these elements, in the same method. Most of those were relaxed by a learned potential and then loosely by DFT, which in a few left the potential's cell as it was.", "In our tests the cohesive energies of 22 transition metals missed by 0.4 eV per atom on average, and a compound carries its elements' errors in proportion.", "A label such as F1 counts that element's sites, in the structure's order.", "The formation energy is relative to bcc Na, fcc Ag, fcc Rh and F₂ molecules.", "Our list of phases has no other structure of this formula, so none was compared.", "Its gap is called direct or indirect in the zone of the magnetic cell, which is twice as large as the crystal's primitive cell and folds its bands.", "The calculation leaves out spin–orbit coupling, which is strong on Rh, and can change or remove the moments, and with them the order and any gap.", "r²SCAN can choose the wrong magnetic order, or give one to a crystal that really has none."], "caution": "Some of these results are doubtful; see the notes after them.", "values": {"formation_energy_eV_per_atom": -2.097, "energy_above_hull_meV_per_atom": 19, "cohesive_energy_eV_per_atom": 3.55, "band_gap_eV": 0.27, "gap_is_direct": true, "least_direct_gap_eV": 0.27, "density_g_per_cm3": 4.03, "volume_Å3_per_atom": 14.02, "magnetic_order": "antiferromagnetic", "kind_of_order_is_decided_in_this_method": true, "net_moment_μB_per_formula_unit": 0.0, "dimensions_of_bonding": 3, "is_polar": false, "nearest_neighbours_Å": {"Rh–F": 1.9, "Ag–F": 2.01, "Na–F": 2.22}, "neighbours": {"Na": "6 F (2 at 2.22, 2 at 2.29 and 2 at 2.31 Å) [NaF₆ octahedron, angles 78 to 100°]", "Ag": "6 F (2 at 2.01 and 4 at 2.41 Å, the nearest two 180° apart)", "Rh": "6 F (2 at 1.90 and 4 at 1.93 Å) [RhF₆ octahedron, angles 84 to 96°]", "F1": "1 Ag at 2.01 Å and 2 Na at 2.22 Å", "F2": "1 Rh at 1.90 Å and 2 Na at 2.31 Å", "F3": "1 Rh at 1.93 Å, 1 Na at 2.29 Å and 1 Ag at 2.41 Å"}, "shortest_distances_of_other_pairs_Å": {"Na–Na": 3.44, "Ag–Rh": 3.46, "Na–Ag": 3.82, "Na–Rh": 3.83}, "lowest_mixture_of_other_formulas": [{"formula": "Na2RhF6", "space_group": "P4_2/mnm", "share_of_atoms": 0.75, "formation_energy_eV_per_atom": -2.378, "structure_is_by_analogy": true}, {"formula": "AgF2", "space_group": "Pbca", "share_of_atoms": 0.25, "formation_energy_eV_per_atom": -1.328, "structure_is_from": "the Materials Project"}], "energy_above_that_mixture_meV_per_atom": 19}, "structure": {"cell": {"a": 6.82, "b": 7.12, "c": 6.929}, "sites": [["Na", "4k", 0, 0, 0.2483], ["Ag", "2b", 0.5, 0, 0], ["Rh", "2c", 0.5, 0, 0.5], ["F", "4g", 0.2058, 0, 0], ["F", "4h", 0.2221, 0, 0.5], ["F", "8n", 0, 0.3188, 0.2935]], "relaxed_in": "r²SCAN", "before_relaxation": {"source": "a calculated one from the Alexandria database", "space_group": "Cmmm", "cell": {"a": 6.923, "b": 7.316, "c": 7.045}, "sites": [["Na", "4k", 0, 0, 0.2505], ["Ag", "2b", 0.5, 0, 0], ["Rh", "2c", 0.5, 0, 0.5], ["F", "4g", 0.2064, 0, 0], ["F", "4h", 0.2191, 0, 0.5], ["F", "8n", 0, 0.3222, 0.2931]]}}, "notes_on_the_results": {"notes": ["Through its 6 F, Na shares edges with 2 Na, and corners with 4 Ag and 4 Rh. Through its 6 F, Ag shares edges with 2 Rh, and corners with 8 Na. Through its 6 F, Rh shares edges with 2 Ag, and corners with 8 Na.", "Without a U, the gap in r²SCAN of a compound with moments on an open d shell can be several times too narrow."]}, "run_times": {"relaxation_and_ground_state": ["The learned potential PET-MAD, first guess at the structure, which DFT may not use (12 atoms): 11 s on 4 vCPUs (AMD EPYC).", "r²SCAN single point (12 atoms, 72 k-points, spin-polarised): 38 s on 4 vCPUs (Intel Xeon).", "r²SCAN single point (24 atoms, 256 k-points, spin-polarised): 3.4 min on 16 vCPUs (Intel Xeon).", "r²SCAN relaxation (12 atoms, 256 k-points, spin-polarised, 8 steps): 19 s on 16 vCPUs (Intel Xeon).", "r²SCAN single point, 5 runs (12 atoms, light settings): from 7 s (108 k-points) to 22 s (128 k-points, spin-polarised) on 4 vCPUs (Intel Xeon), summing to 73 s.", "r²SCAN single point, 9 runs (spin-polarised): from 5 s to 33 s (both of those: 24 atoms, 54 k-points, light settings) on 16 vCPUs, summing to 2.8 min.", "r²SCAN single point with band energies, 2 runs (24 atoms, 256 k-points, spin-polarised): 1.8 min (bands at 29 k-points) and 2.4 min (bands at 124 k-points) on 16 vCPUs (Intel Xeon).", "Together these used 3.0 vCPU-hours."]}}